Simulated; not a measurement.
{"formula": "Au8Al2Bi", "space_group": "C2/m", "property": "relaxed structure and formation energy", "method": {"name": "r²SCAN", "program": "dft", "known_error": "On alloys and other crystals with few anions or none in our tests, it missed measured formation enthalpies by 0.05 eV per atom and volumes by 1.5% on average. Its competing phases and elements may have used any of our builds. Put on one zero, their energies agreed within 0.13 meV per atom in nine of ten, but about one magnetic run in fifty ended in another state."}, "notes": ["A learned potential took the relaxation's first steps, and DFT finished it. No distortion of lower symmetry was looked for, except any that an order of spins or orbitals brings, so the crystal may be unstable against one.", "The values with spin–orbit coupling rest on a further run, with no atom moved. All the others leave it out.", "The hull is built from a list of measured and predicted phases of these elements, in the same method. Most of those were relaxed by a learned potential and then loosely by DFT, which in a few left the potential's cell as it was.", "In our tests the cohesive energies of 22 transition metals missed by 0.4 eV per atom on average, and a compound carries its elements' errors in proportion.", "Without spin–orbit coupling, which lowers free atoms of Tl, Pb, Bi and Po, the cohesive energy is too high.", "The states at the Fermi level are averaged over about 0.1 eV.", "A label such as Au1 counts that element's sites, in the structure's order.", "The formation energy is relative to fcc Au, fcc Al and rhombohedral Bi.", "Our list of phases has no other structure of this formula, so none was compared."], "values": {"formation_energy_eV_per_atom": -0.141, "energy_above_hull_meV_per_atom": 52, "cohesive_energy_eV_per_atom": 3.49, "band_gap_eV": 0.0, "states_at_fermi_level_per_eV_per_atom": 0.27, "unenhanced_sommerfeld_coefficient_mJ_per_K2_per_mol_of_atoms": 0.63, "density_g_per_cm3": 15.02, "volume_Å3_per_atom": 18.48, "magnetic_order": "none", "formation_energy_with_spin_orbit_eV_per_atom": -0.133, "band_gap_with_spin_orbit_eV": 0.0, "states_at_fermi_level_with_spin_orbit_per_eV_per_atom": 0.28, "dimensions_of_bonding": 3, "is_polar": false, "nearest_neighbours_Å": {"Au–Al": 2.62, "Au–Bi": 3.01}, "neighbours": {"Au1": "2 Al at 2.72 Å, 7 Au at 2.81 to 3.14 Å and 1 Bi at 3.01 Å", "Au2": "3 Al (1 at 2.74 and 2 at 2.75 Å), 8 Au at 2.90 to 3.14 Å and 1 Bi at 3.17 Å [distorted cuboctahedron]", "Au3": "3 Al (1 at 2.62 and 2 at 2.64 Å), 5 Au (2 at 2.81, 2 at 2.90 and 1 at 3.10 Å) and 2 Bi at 3.52 Å", "Au4": "1 Al at 2.70 Å, 7 Au at 2.82 to 3.10 Å and 2 Bi at 3.01 Å", "Al": "9 Au at 2.62 to 2.75 Å", "Bi": "12 Au (6 at 3.01, 2 at 3.17 and 4 at 3.52 Å)"}, "shortest_distances_of_other_pairs_Å": {"Al–Al": 3.57, "Bi–Bi": 3.77}, "lowest_mixture_of_other_formulas": [{"formula": "Au4Al", "space_group": "P2_13", "share_of_atoms": 0.909, "formation_energy_eV_per_atom": -0.212, "structure_is_from": "the Materials Project"}, {"formula": "Bi", "share_of_atoms": 0.091}], "energy_above_that_mixture_meV_per_atom": 52}, "structure": {"cell": {"a": 16.79, "b": 3.769, "c": 6.734, "beta": 107.44}, "sites": [["Au", "4i", 0.0987, 0, 0.455], ["Au", "4i", 0.18, 0, 0.9393], ["Au", "4i", 0.3229, 0, 0.7347], ["Au", "4i", 0.4468, 0, 0.286], ["Al", "4i", 0.2923, 0, 0.3297], ["Bi", "2a", 0, 0, 0]], "relaxed_in": "r²SCAN", "before_relaxation": {"source": "a calculated one from the Alexandria database", "space_group": "C2/m", "cell": {"a": 16.601, "b": 3.852, "c": 6.838, "beta": 108.08}, "sites": [["Au", "4i", 0.0973, 0, 0.4588], ["Au", "4i", 0.1806, 0, 0.9351], ["Au", "4i", 0.3264, 0, 0.739], ["Au", "4i", 0.448, 0, 0.2822], ["Al", "4i", 0.2906, 0, 0.3333], ["Bi", "2a", 0, 0, 0]]}}, "notes_on_the_results": {"notes": ["No lower state came from starting with parallel spins."]}, "run_times": {"relaxation_and_ground_state": ["The learned potential PET-MAD, first guess at the structure, which DFT may not use (11 atoms): 9 s on 4 vCPUs (Intel Xeon).", "r²SCAN single point, 2 runs (11 atoms): 17 s (200 k-points, light settings) and 19 s (48 k-points, spin-polarised) on 4 vCPUs (AMD EPYC).", "r²SCAN single point, 3 runs (11 atoms): from 11 s to 20 s (both of those: 200 k-points, spin-polarised, light settings) on 16 vCPUs, summing to 44 s.", "r²SCAN relaxation, 3 runs (11 atoms): from 10 s (200 k-points, 2 steps) to 41 s (450 k-points, 8 steps) on 16 vCPUs (AMD EPYC), summing to 70 s.", "r²SCAN single point with band energies (11 atoms, 240 k-points, bands at 296 k-points): 16 s on 16 vCPUs (AMD EPYC).", "r²SCAN single point with density of states (11 atoms, 135 k-points, 1,080-point k-mesh for the density of states): 14 s on 16 vCPUs (AMD EPYC).", "r²SCAN+SOC single point with density of states (11 atoms, 135 k-points, 1,080-point k-mesh for the density of states): 79 s on 16 vCPUs (AMD EPYC).", "Together these used 62 vCPU-minutes."]}}